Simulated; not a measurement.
{"formula": "FeV5(PO4)6", "space_group": "P1", "property": "Bader charges", "method": {"name": "r²SCAN+U (U = 2.5 eV on Fe and 1 eV on V), with Bader's analysis of the density", "program": "our DFT code", "known_error": "In our tests on over 100 crystals, our DFT code's and VASP's mean charges of an element differed by 0.01 e in the median, and by about 0.3 e at most, in perchlorates, where our DFT code's match a calculation with all the electrons."}, "notes": ["Sites are numbered by element in the order of the structure's list, and are given only where an element's atoms differ by 0.05 e or more.", "A Bader charge is not an oxidation state: in a salt it's usually smaller, and in an alloy it also counts how the atoms share the space.", "Our own script averages the atoms' charges, and gives any maximum of the density on a bond between two like atoms of a non-metal or metalloid to those atoms.", "The remaining notes are on the crystal's structure and ground state.", "In our tests on oxides, the gap in r²SCAN with a U missed measured ones by 0.5 eV on average, and was about as often too wide as too narrow.", "r²SCAN+U can choose the wrong magnetic order, or give one to a crystal that really has none.", "With a U, an order of the d orbitals can distort a crystal far more than it really does."], "caution": "The crystal's structure or ground state is in some doubt; see the notes after the results.", "values": {"mean_charges_e": {"Fe": 2.04, "V": 2.06, "P": 3.9, "O": -1.49}, "charges_of_unlike_sites_e": {"O1": -1.49, "O2": -1.47, "O3": -1.46, "O4": -1.5, "O5": -1.5, "O6": -1.48, "O7": -1.48, "O8": -1.52, "O9": -1.51, "O10": -1.48, "O11": -1.48, "O12": -1.49, "O13": -1.5, "O14": -1.47, "O15": -1.47, "O16": -1.5, "O17": -1.49, "O18": -1.49, "O19": -1.49, "O20": -1.5, "O21": -1.52, "O22": -1.49, "O23": -1.48, "O24": -1.49}, "mean_basin_volumes_Å3": {"Fe": 7.5, "V": 8.3, "P": 2.8, "O": 14.9}}, "structure": {"cell": {"a": 8.268, "b": 8.383, "c": 8.384, "alpha": 61.37, "beta": 61.98, "gamma": 62.05}, "sites": [["Fe", "1a", 0, 0, 0], ["V", "1a", 0.2122, 0.2126, 0.2123], ["V", "1a", 0.3541, 0.3541, 0.3526], ["V", "1a", 0.4995, 0.4944, 0.4935], ["V", "1a", 0.7109, 0.7126, 0.7127], ["V", "1a", 0.8556, 0.8536, 0.8546], ["P", "1a", 0.1056, 0.4005, 0.8075], ["P", "1a", 0.308, 0.8961, 0.6035], ["P", "1a", 0.4015, 0.81, 0.1043], ["P", "1a", 0.6063, 0.3067, 0.8975], ["P", "1a", 0.8078, 0.1021, 0.3971], ["P", "1a", 0.9011, 0.6057, 0.3091], ["O", "1a", 0.0308, 0.2464, 0.8498], ["O", "1a", 0.1023, 0.9122, 0.7579], ["O", "1a", 0.108, 0.4512, 0.2934], ["O", "1a", 0.1778, 0.3592, 0.9627], ["O", "1a", 0.2489, 0.8483, 0.0284], ["O", "1a", 0.2598, 0.4156, 0.6045], ["O", "1a", 0.2924, 0.1009, 0.4489], ["O", "1a", 0.3506, 0.7436, 0.5316], ["O", "1a", 0.3581, 0.9631, 0.1757], ["O", "1a", 0.4175, 0.6054, 0.2584], ["O", "1a", 0.4512, 0.2905, 0.1011], ["O", "1a", 0.4612, 0.8574, 0.6792], ["O", "1a", 0.5329, 0.3477, 0.743], ["O", "1a", 0.6027, 0.2562, 0.4114], ["O", "1a", 0.6079, 0.7942, 0.9509], ["O", "1a", 0.6773, 0.4627, 0.8574], ["O", "1a", 0.7496, 0.5259, 0.3509], ["O", "1a", 0.7602, 0.1039, 0.9144], ["O", "1a", 0.7932, 0.9487, 0.6006], ["O", "1a", 0.8477, 0.0292, 0.2452], ["O", "1a", 0.86, 0.6752, 0.4629], ["O", "1a", 0.9155, 0.7588, 0.1057], ["O", "1a", 0.9512, 0.6033, 0.7909], ["O", "1a", 0.9621, 0.1787, 0.3533]], "relaxed_in": "r²SCAN+U (U = 2.5 eV on Fe and 1 eV on V)", "starting_structure": "a calculated one from the Materials Project"}, "ground_state": {"method": "r²SCAN+U", "program": "our DFT code", "energy_above_hull_meV_per_atom": 49, "magnetic_order": "ferrimagnetic", "kind_of_order_is_decided_in_this_method": false}, "notes_on_the_results": {"notes": ["The remaining notes are on the crystal's structure and ground state.", "The crystal's relaxation began in space group R3 with 36 atoms in the primitive cell, and didn't keep that symmetry.", "The magnetic order is undecided, since the runs disagree on how the lowest states rank."]}, "run_times": {"this_property": ["Our DFT code, r²SCAN+U single point with Bader charges (36 atoms, 120 k-points, spin-polarised): 3.8 min on 16 vCPUs (AMD EPYC)."]}}